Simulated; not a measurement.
{"formula": "C18H18N8Pd", "space_group": "P-1", "property": "effective masses", "method": {"name": "r²SCAN+rVV10 without spin–orbit coupling or phonons, as the bare bands' conductivity masses, averaged over each edge's carriers at 300 K", "program": "The DFT code and BoltzTraP2 26.3.1"}, "notes": ["A carrier's mass is the harmonic mean over directions.", "The distance to the next band is the least at one k-point, among the states within 0.1 eV of the edge.", "A density-of-states mass gives the effective density of states at 300 K, and can lie under the conductivity mass where a band isn't parabolic.", "Coordinates of k are in the reciprocal axes of the conventional cell.", "The remaining notes are on the crystal's structure and ground state.", "In a crystal of molecules, the gap in r²SCAN+rVV10 was typically 35 to 45% narrower than by G₀W₀ in our tests."], "structure": {"cell": {"a": 4.541, "b": 9.453, "c": 10.408, "alpha": 69.39, "beta": 87.15, "gamma": 78.13}, "sites": [["Pd", "1a", 0, 0, 0], ["C", "2i", 0.0051, 0.1467, 0.566], ["C", "2i", 0.0424, 0.3471, 0.1706], ["C", "2i", 0.0619, 0.0747, 0.7065], ["C", "2i", 0.1207, 0.474, 0.2138], ["C", "2i", 0.2496, 0.7378, 0.4785], ["C", "2i", 0.3128, 0.2287, 0.1688], ["C", "2i", 0.3111, 0.9509, 0.7702], ["C", "2i", 0.3686, 0.7716, 0.2444], ["C", "2i", 0.4388, 0.6964, 0.383], ["N", "2i", 0.1233, 0.8827, 0.201], ["N", "2i", 0.3239, 0.8954, 0.9083], ["N", "2i", 0.4358, 0.2201, 0.051], ["N", "2i", 0.463, 0.1246, 0.2831], ["H", "2i", 0.0639, 0.6043, 0.9314], ["H", "2i", 0.0756, 0.4337, 0.7963], ["H", "2i", 0.1203, 0.7094, 0.7597], ["H", "2i", 0.1608, 0.1118, 0.4949], ["H", "2i", 0.2037, 0.4275, 0.3204], ["H", "2i", 0.2955, 0.5256, 0.1492], ["H", "2i", 0.3027, 0.6814, 0.5872], ["H", "2i", 0.3586, 0.3921, 0.5856], ["H", "2i", 0.5066, 0.7452, 0.1643]], "relaxed_in": "r²SCAN+rVV10", "starting_structure": "a measured one from the Crystallography Open Database"}, "values": {"electron_mass_mₑ": 5.4, "electron_masses_by_direction_mₑ": {"at 20° from [1−11]": 3.6, "at 30° from a": 5.2, "at 11° from b": 11}, "electron_density_of_states_mass_mₑ": 4.0, "effective_density_of_conduction_states_at_300_K_per_cm3": 2e+20, "conduction_bottom_at": "zone-boundary point k = (0.5, 0, −0.5)", "distance_to_the_next_conduction_band_eV": 0.26, "hole_mass_mₑ": 11, "hole_masses_by_direction_mₑ": {"at 6° from the normal to the bc plane": 4.6, "at 16° from [011]": 23, "at 9° from [01−1]": 48}, "hole_density_of_states_mass_mₑ": 8.3, "effective_density_of_valence_states_at_300_K_per_cm3": 6e+20, "valence_top_at": "zone-boundary point k = (0.5, 0, −0.5)", "distance_to_the_next_valence_band_eV": 0.22}, "ground_state": {"method": "r²SCAN+rVV10", "program": "dft", "energy_above_hull_meV_per_atom": 184, "magnetic_order": "none"}, "notes_on_the_results": {"notes": ["The remaining notes are on the crystal's structure and ground state.", "Its volume ends 6% smaller than in the measured structure from which it began. The calculation leaves out thermal and zero-point expansion."], "on_the_method": {"known_error": "We have no test on crystals of molecules or on bands as narrow as its electrons' and holes', whose masses depend strongly on the functional, and whose real carriers often hop as small polarons."}}, "run_times": {"this_property": ["r²SCAN+rVV10 single point with band energies, 4 runs (45 atoms, 30 k-points): from 15 s (bands at 74 k-points) to 32 s (bands at 320 k-points) on 16 vCPUs (AMD EPYC), summing to 96 s.", "BoltzTraP2, band interpolation and Boltzmann transport (45 atoms, 5 bands, 280 irreducible k-points): 4 s on 4 vCPUs (AMD EPYC).", "Together these used 26 vCPU-minutes."]}}